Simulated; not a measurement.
{"film": "amorphous In–Ga–Zn oxide (In:Ga:Zn = 5:1:6)", "defect": "one H in an oxygen vacancy", "method": "Plane-wave PAW DFT in VASP 6.6.1, with the potentials In_d, Ga_d_GW, Zn, O and H, at 450 eV, in a periodic amorphous cell of about 72 metal atoms, made self-consistent at the one k-point (¼, ¼, ¼). Each run begins with a rough one in PBEsol, which in a charged cell gives a BRMIX warning, as it starts from neutral atoms. Every run is a single point at a structure that r²SCAN relaxed in our DFT code, in a cell that a learned potential had quenched. A defect's structure is a minimum from a search about one site. It needn't be the lowest there, nor its charge the stable one. The cell has one defect for about 100 O, and a uniform background cancels any charge. Its O are matched to the perfect film's by the least movement, which also names any vacant site, and a distance from the defect is from the nearest of that site and its H. r²SCAN and LAK are meta-GGAs, and HSE06 is a screened hybrid. A quadrupole coupling, as NMR sees it, is C_Q = eQV_zz/h, where V_zz is the largest principal value in size of the electric field gradient at the nucleus, with the atoms at rest and no spin. η is that tensor's asymmetry, from 0 to 1, and near 1 the sign of C_Q means little. Q is 2.85783 for ²H, −25.58 for ¹⁷O, 772 for ¹¹⁵In, 107 for ⁷¹Ga and 122 for ⁶⁷Zn, in mb (Pyykkö, Mol. Phys. 116, 1328, 2018), the last good to 8%. The cores are frozen, so their polarisation is left out. The atoms described are any H, any hydroxyl's O, the nearest metal to any H on metal and, where electrons are trapped, the nearby metal or pair of metals whose spheres gain most s electrons in r²SCAN. Beside an H, those must also match the metals that hold the electrons in our DFT code. If that leaves no O or no metal, the most changed one is added, which is that within 4 Å whose 1s level the defect moves most, up or down. In, Ga and Zn count as bonded to O within 2.65, 2.35 and 2.5 Å, and to H within 2.45, 2.2 and 2.25, and H to O within 1.3.", "film's_making": "The film is modelled by 7 cubic, periodic and stoichiometric cells of 162 atoms, with no surface and no hydrogen of their own. A learned potential cooled each from a melt, at 10 K/ps from 1,900 to 700 K, at no pressure. 1 more of this film's cells was dropped for beginning to crystallise. r²SCAN relaxed the cells to zero pressure, though a cube keeps a shear stress of about 1 GPa, and aged them: it put a vacancy (neutral, and +2) or a proton at each O, or a hydride beside each metal atom, relaxed, undid that and relaxed again, and kept any form that was over 0.04 eV lower with no O–O or metal–metal bond. A wider search can still find lower ones. A sputtered or ALD film isn't made so, and its structure may differ.", "known_errors": "Against PySCF's r²SCAN with all electrons in 11 small molecules, the gradients at In, Ga and Zn were on average 10 to 12% too small with the usual potentials, and 2 to 4% with semicore ones, which free the next s and p shells. With either they were about 4% too small at O, and 3% too large at H. In four cells of amorphous InGaZnO₄, semicore potentials raised In's by 10%, Ga's by 9% and Zn's by 4%. No value here is corrected for that. In five defects' cells with the usual potentials, a cutoff of 600 eV or four k-points moved an element's in r²SCAN by under 1% on average. No larger cell was tried, and no second code has repeated a film.", "lab_check": "Against seven measured couplings of Zn, Ga and O in crystalline oxides and hydroxides, r²SCAN's median miss was 20%, which misses our bar of 15%, LAK's 20% and HSE06's 18%. r²SCAN's were 20 to 26% too small at three Ga, 43% at the one Zn, and up to 17% too large at three O. With semicore potentials, which we tried afterwards, its median miss was 18%. We found none at In or H, or in a film.", "series": "Quadrupole couplings: single H atoms in oxygen vacancies in amorphous In–Ga–Zn oxide (In:Ga:Zn = 5:1:6)", "cell": {"name": "cell 2, site 109, from a later search", "atoms_with_no_defect": "In30 Ga6 Zn36 O90", "side_Å": 12.76, "film's_density_g/cm³": 6.14}, "charge": "−1", "hydrogen_is": "H on metal", "metals_about_the_vacant_site_in_the_perfect_film": "InGaZn2", "atoms_within_4_Å_of_the_defect_or_described_below,_by_their_numbers_in_this_cell,_xyz_in_Å": "the vacant site: 0.99 1.11 0.70; H 161: 0.00 0.00 0.00; Ga 31: 0.36 2.49 0.89; Zn 42: -0.54 0.67 -1.42; Zn 46: 0.42 -1.62 0.34; Zn 68: 1.21 0.58 2.52; In 29: 2.95 1.56 0.70; O 109: -0.40 2.56 -0.88; O 74: 0.44 -1.19 2.26; O 89: -0.26 -2.25 -1.35; O 139: -0.99 2.45 2.11; O 115: 3.12 -0.10 2.24; O 141: 0.91 0.30 -2.74; O 128: -2.51 0.03 -1.49; O 116: 2.69 2.59 -1.20; Zn 48: -2.18 -1.81 -1.07; O 151: 0.94 4.26 0.76; O 120: 3.73 0.06 -0.69; O 90: -2.57 -1.96 0.88; O 138: 2.12 -2.57 0.61; O 130: 3.02 3.28 2.36; Zn 52: 1.21 3.90 -1.38; O 110: 1.35 1.52 4.24; Zn 36: 2.85 1.01 -2.41; Zn 49: -3.76 0.39 -0.02; In 1: 0.50 -1.73 -3.32; Zn 54: 3.16 -1.90 -0.85; Zn 66: 2.57 -2.04 2.50", "about_this_form": ["A wider search in r²SCAN has since found a lower form at this site and charge.", "In r²SCAN this form's highest filled level lies over the conduction edge or within 0.3 eV of it, so in a larger cell the band may take its electrons.", "Its H is bonded as at charge +1, and metals nearby trap the two further electrons. Except in Ga-rich films with no In, such forms nearly always lie over their site's form at +1 in HSE06, even with the Fermi level at the conduction edge."], "nuclei": [{"nucleus": "²H of atom 161", "is": "an H on metal", "neighbours_(and_how_many_O_each_metal_has)": "Zn at 1.66 Å (3 O), Zn at 1.71 Å (3 O); nearest O at 2.60 and 2.64 Å", "C_Q_MHz": {"r²SCAN": 0.066, "LAK": 0.067, "HSE06": 0.068}, "η": {"r²SCAN": 0.39, "LAK": 0.4, "HSE06": 0.38}}, {"nucleus": "¹⁷O of atom 128", "is": "the most changed O within 4 Å", "neighbours_(and_how_many_O_each_metal_has)": "Zn at 1.92 Å (4 O), Zn at 1.96 Å (4 O), Zn at 2.08 Å (3 O), In at 2.16 Å (6 O)", "from_the_defect_Å": 2.92, "in_the_perfect_film": "Zn at 1.91 Å (4 O), Zn at 1.95 Å (4 O), In at 2.13 Å (6 O), Zn at 2.29 Å (5 O)", "moved_from_there_Å": 0.33, "in_the_perfect_film_in_r²SCAN": {"C_Q_MHz": 3.53, "η": 0.8}, "C_Q_MHz": {"r²SCAN": -1.93, "LAK": -1.87, "HSE06": -1.98}, "η": {"r²SCAN": 0.73, "LAK": 0.74, "HSE06": 0.73}}, {"nucleus": "⁶⁷Zn of atom 42", "is": "the nearest metal to an H on metal", "neighbours": "O at 1.97, 2.00 and 2.08 Å; H at 1.66 Å; nearest metal Zn at 3.00 Å", "from_the_defect_Å": 1.66, "in_the_perfect_film": "O at 1.94, 1.95, 1.99 and 2.12 Å; nearest metal Ga at 2.79 Å", "moved_from_there_Å": 0.69, "in_the_perfect_film_in_r²SCAN": {"C_Q_MHz": 27.7, "η": 0.98}, "C_Q_MHz": {"r²SCAN": 7.0, "LAK": 7.0, "HSE06": 6.9}, "η": {"r²SCAN": 0.1, "LAK": 0.14, "HSE06": 0.16}}, {"nucleus": "¹¹⁵In of atom 29", "is": "a metal with a share of the trapped electrons", "neighbours": "O at 2.17, 2.19, 2.20, 2.27 and 2.38 Å; nearest metal Zn at 2.71 Å", "from_the_defect_Å": 2.01, "in_the_perfect_film": "O at 2.11, 2.15, 2.16, 2.17, 2.25 and 2.29 Å; nearest metal Zn at 2.95 Å", "moved_from_there_Å": 0.12, "s_electrons_gained_in_r²SCAN": 0.08, "in_the_perfect_film_in_r²SCAN": {"C_Q_MHz": -110, "η": 0.16}, "C_Q_MHz": {"r²SCAN": -197, "LAK": -207, "HSE06": -214}, "η": {"r²SCAN": 0.69, "LAK": 0.64, "HSE06": 0.66}}, {"nucleus": "⁶⁷Zn of atom 68", "is": "a metal with a share of the trapped electrons", "neighbours": "O at 1.95, 1.96 and 2.05 Å; nearest metal Ga at 2.65 Å", "from_the_defect_Å": 1.91, "in_the_perfect_film": "O at 1.97, 1.97, 1.98 and 2.05 Å; nearest metal Zn at 2.85 Å", "moved_from_there_Å": 0.26, "s_electrons_gained_in_r²SCAN": 0.04, "in_the_perfect_film_in_r²SCAN": {"C_Q_MHz": 16.6, "η": 0.65}, "C_Q_MHz": {"r²SCAN": -17.0, "LAK": -16.7, "HSE06": -17.3}, "η": {"r²SCAN": 0.46, "LAK": 0.57, "HSE06": 0.55}}], "other_atoms_within_4_Å": {"columns": "the atom (and its neighbours), its distance from the defect in Å, C_Q in MHz in the perfect film in r²SCAN, the same here in r²SCAN, LAK and HSE06, and η here in r²SCAN", "rows": ["Ga 31 (3 O, was 4 O) 1.53 19.1 15.2 16.2 15.7 0.23", "Zn 46 (3 O and 1 H, was 4 O) 1.71 -23.2 40.1 40.9 40.6 0.34", "O 109 (GaZn3, was GaZn2) 2.56 2.29 -1.67 -1.57 -1.72 0.51", "O 74 (InZn3) 2.59 2.81 3.42 3.18 3.54 0.84", "O 89 (InGaZn2, was InZn3) 2.64 -1.39 -2.07 -1.95 -2.13 0.50", "O 139 (InGaZn) 2.78 3.19 3.92 3.67 4.08 0.58", "O 115 (InGaZn2) 2.89 4.52 4.33 4.04 4.49 0.69", "O 141 (In2Zn2) 2.91 -2.34 1.33 1.35 1.28 0.53", "O 116 (InZn3) 2.95 -1.20 -0.69 -0.70 -0.76 0.73", "Zn 48 (4 O) 3.03 -14.6 -20.0 -20.1 -20.8 0.60", "O 151 (InGaZn2) 3.16 -2.88 -3.22 -2.98 -3.38 0.71", "O 120 (InGaZn2) 3.24 -2.91 -3.43 -3.38 -3.51 0.66", "O 90 (In2Zn) 3.35 4.49 4.53 4.05 4.83 0.54", "O 138 (Zn4) 3.39 -1.72 -2.20 -2.14 2.28 0.97", "O 130 (In3Zn) 3.39 2.14 2.52 2.51 2.55 0.58", "Zn 52 (5 O, was 4 O) 3.49 33.9 15.6 15.8 15.7 0.67", "O 110 (InZn3) 3.58 -5.00 -4.64 -4.49 -4.87 0.29", "Zn 36 (5 O) 3.63 10.2 8.2 8.4 8.4 0.97", "Zn 49 (4 O) 3.78 -21.5 -19.1 -19.5 -19.9 0.41", "In 1 (6 O) 3.78 260 182 180 192 0.39", "Zn 54 (4 O) 3.79 21.3 19.6 20.1 20.1 0.57", "Zn 66 (5 O) 3.95 17.1 18.5 18.9 18.5 0.46"]}, "run_times": ["r²SCAN ground state, with core levels and field gradients, in VASP, 2 runs (162 atoms): 507 to 599 s each on 16 vCPUs (AMD EPYC).", "LAK ground state, with core levels and field gradients, in VASP (162 atoms): 487 s on 16 vCPUs (Intel Xeon).", "HSE06 ground state, with core levels and field gradients, in VASP (162 atoms): 2,575 s on 16 vCPUs (AMD EPYC)."]}